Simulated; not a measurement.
{"formula": "TlMgNpBr6", "space_group": "P-31c", "property": "band gap", "method": {"name": "HSE06, without phonons or spin–orbit coupling", "program": "dft", "known_error": "We have no test on such magnets, and in our tests on four magnetic dioxides of actinides HSE06 missed the measured gap by 0.3 eV on average."}, "notes": ["The least direct gap is taken within one spin.", "HSE06's band edges were sought on its k-mesh, at points where the ground state's bands lie at or near their edges, and where its own levels pointed to a narrower gap. So a place that symmetry doesn't fix is usually taken from those bands, and is only rough.", "Spin–orbit coupling, which is left out, splits a partly filled f shell, and may change this gap markedly.", "Coordinates of k are in the reciprocal axes of the conventional cell.", "The remaining notes are on the crystal's structure and ground state.", "A partly filled 5f shell has several states in r²SCAN, and a calculation can end in one that is up to 0.1 eV per atom above the lowest, with another gap and another ranking of the magnetic orders.", "The ground state's moments on neptunium are the spins alone, without the orbital moments that spin–orbit coupling brings. The real moments on neptunium, and their order, may be quite different, or they may vanish.", "r²SCAN puts the filled 5f levels of neptunium too high and the empty ones too low, so the real gap may be much wider than r²SCAN's, as it was by 1.5 to 2 eV in our tests of three dioxides.", "r²SCAN+rVV10 can choose the wrong magnetic order, or give one to a crystal that really has none."], "caution": "The crystal's structure or ground state is in some doubt; see the notes after the results.", "structure": {"cell": {"a": 7.283, "c": 13.594}, "sites": [["Tl", "2b", 0, 0, 0], ["Mg", "2c", "1/3", "2/3", 0.25], ["Np", "2d", "2/3", "1/3", 0.25], ["Br", "12i", 0.0231, 0.3819, 0.1345]], "relaxed_in": "r²SCAN+rVV10", "starting_structure": "a calculated one from the Alexandria database"}, "values": {"band_gap_eV": 3.79, "gap_type": "indirect, but nearly direct", "valence_top_at": "near k = (0.22, −0.09, 0.02)", "conduction_bottom_at": "near k = (0.61, −0.28, 0.33)", "least_direct_gap_eV": 3.82, "least_direct_gap_at": "near k = (0.22, −0.09, 0.02)", "band_gap_with_spin_orbit_eV": null}, "ground_state": {"method": "r²SCAN+rVV10", "program": "dft", "energy_above_hull_meV_per_atom": 77, "band_gap_eV": 1.95, "band_gap_with_spin_orbit_eV": 1.79, "magnetic_order": "ferromagnetic", "kind_of_order_is_decided_in_this_method": false}, "notes_on_the_results": {"notes": ["Both edges belong to the majority spin.", "HSE06 with spin–orbit coupling isn't set up here for magnets. The change that the coupling makes in r²SCAN+rVV10 would leave a gap of 3.63 eV, but what it does to this partly filled shell there needn't hold in HSE06.", "The remaining notes are on the crystal's structure and ground state.", "The magnetic order is undecided, since the lowest states are too close to rank with confidence. The spins lie 7.3 Å or more apart and hardly couple, so they would be paramagnetic at all but the lowest temperatures.", "A run with spin–orbit coupling can settle in several states, so it was started both afresh and from the saved density of a run without the coupling. The start from the density gives the values with the coupling, since it ended 323 meV per Np atom below the fresh start, which had a gap of 0.39 eV. These starts can't rule out a still lower state. Each run that read the density was on the DFT code, and its time includes a repeat of the run that saved it."]}, "run_times": {"this_property": ["HSE06 single point with band energies (18 atoms, 18 k-points, bands at 5 k-points, spin-polarised): 12 min on 16 vCPUs (Intel Xeon).", "HSE06 single point with band energies (18 atoms, 18 k-points, bands at 5 k-points, spin-polarised): 4.4 min on 32 vCPUs (Intel Xeon).", "PBEsol+U single point, 2 runs (18 atoms, 2×2×2 k-mesh, spin-polarised): 21 s to 6.6 min each on 4 vCPUs (Intel Xeon).", "PBEsol+U search for the lowest filling of the orbitals (18 atoms, 2×2×2 k-mesh, spin-polarised, light settings): 4.0 min on 4 vCPUs (Intel Xeon).", "Together these used 6.1 vCPU-hours."]}}